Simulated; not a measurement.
{"formula": "Cd3BeS4", "space_group": "I-42m", "property": "point defect", "of": {"defect": "interstitial S"}, "method": {"name": "r²SCAN supercell at one k-point, searched from several starting structures in PBEsol, corrected for its size, and set against HSE06's band edges", "program": "VASP 6.6.1, with our DFT code for the band edges and the permittivity, and pydefect 0.10.1 for the correction"}, "notes": ["Charges from +4 to −2 were calculated, in a supercell of 48 atoms whose images lie 10.5 Å apart. There, at one mean-value k-point, away from Γ, VASP relaxed 23 defect structures with PBEsol, and then, with r²SCAN, the best at each charge that the defect held. A relaxation stops, often at its first step in the second functional, once it is predicted to gain under 4 meV more in the first or 8 meV in the second, and that gain is counted. One that runs out of steps may have up to 50 meV left. The size correction (after Kumagai and Oba) uses a static permittivity of 8.9 to 9.2 by axis.", "The remaining notes are on the crystal's structure and ground state.", "The gap in r²SCAN is typically 20 to 30% too narrow, by our tests."], "caution": "Some of these results are doubtful; see the notes after them.", "values": {"host_band_gap_eV": 2.71, "stable_charges": [2, 1, 0], "transition_levels": [{"charges": "+2/+1", "above_valence_band_eV": 0.13, "below_conduction_band_eV": 2.58}, {"charges": "+1/0", "above_valence_band_eV": 0.65, "below_conduction_band_eV": 2.06}], "formation_energy_with_fermi_level_at_valence_band_top_eV": {"+3": 1.31, "+2": 0.82, "+1": 0.95, "0": 1.6, "-2": 7.29}, "formation_energy_with_fermi_level_in_mid_gap_eV": 1.6, "growth_for_these_energies": {"favours_the_defect": "most", "chemical_potentials_from_elements_at_0_K_eV": {"S": 0.0}, "in_equilibrium_with": ["the phases into which the crystal would decompose, in its place", "elemental S"]}, "opposite_growth": {"chemical_potentials_from_elements_at_0_K_eV": {"S": -1.62}, "in_equilibrium_with": ["the phases into which the crystal would decompose, in its place", "elemental Cd", "solid CdS from the Materials Project"], "adds_to_formation_energy_eV": 1.62}, "unpaired_electrons": {"+2": 0, "+1": 1, "0": 0}, "capture_of_a_carrier": {"charge_before": 1, "captures": "electron", "zero_phonon_line_eV": 2.06, "relaxation_energy_eV": 0.41, "mean_phonon_energy_meV": 44, "huang_rhys_factor": 9.2, "classical_barrier_to_nonradiative_capture_eV": 1.67, "emission_peak_if_radiative_eV": 1.65, "emission_width_at_300_K_eV": 0.38}}, "structure": {"cell": {"a": 5.634, "c": 11.119}, "sites": [["Cd", "2a", 0, 0, 0], ["Cd", "4d", 0, 0.5, 0.25], ["Be", "2b", 0, 0, 0.5], ["S", "8i", 0.2186, 0.2186, 0.3887]], "relaxed_in": "r²SCAN", "starting_structure": "a calculated one from the Alexandria database"}, "ground_state": {"method": "r²SCAN", "program": "our DFT code", "energy_above_hull_meV_per_atom": 32, "magnetic_order": "none"}, "notes_on_the_results": {"notes": ["Aligned by the mean electrostatic potential, HSE06's valence-band top lies 0.39 eV below r²SCAN's, and its conduction-band bottom 0.16 eV above r²SCAN's, whose gap is 2.15 eV with the supercell's settings. Unless it is said below, a deep level stays put while those edges move, so its depth changes by that edge's shift.", "No negative state was found to be stable in the gap (though the crossing (0/−2) lies only 0.14 eV inside the conduction band).", "At a charge of 0, it has 1 S at 2.12 Å and 1 Cd at 2.50 Å, and one S atom has moved 1.1 Å away from it. At a charge of +1, with one unpaired electron and 75% of the atoms' spin on two S, it has 1 S at 2.02 Å, and one S atom has moved 1.0 Å away from it. At a charge of +2, it has 2 S at 2.10 to 2.13 Å, and 2 S atoms have moved 0.9 Å off their sites.", "At a charge of −2 it or the atoms near it can rearrange, but the best such structure that was found misses being stable by 0.29 eV where it comes nearest: it has 5 Cd at 2.45 to 2.64 Å and 1 S at 2.98 Å.", "These energies put the crystal 32 meV per atom above its competing phases of other formulas, so it is taken as level with them, which narrows the chemical potentials' range or fixes them.", "At a charge of +1 the defect can capture an electron from the conduction-band bottom, which frees 2.06 eV. The atoms then move, by 3.0 amu^½ Å in mass-weighted distance, and give 0.41 eV to phonons, so the emission peaks at 1.65 eV. Of that relaxation, 0.14 eV is the correction for the cell's size, mostly for the ions' polarisation beyond it. The motion and its forces are only those within the cell. By the forces that set off that motion, the phonons' mean energy is 44 meV, and so the Huang–Rhys factor is 9.2. That makes the band 0.32 eV wide at half its height in the cold, and 0.38 eV at 300 K. The two states' parabolas cross 1.7 eV up, which is the classical barrier to capture without light. Any error in HSE06's gap passes into these energies. Stiff modes rule the phonons' mean energy, so the Huang–Rhys factor is a lower bound. In our tests in GaN, this method's emission peaks were 0.15 to 0.9 eV too low.", "That near the valence-band top, and at so high a charge, (+2/+1) may not lie in the gap at all, given the error of the correction for the cell's size.", "With the Fermi level at the valence-band top, the formation energy is 4.71 eV at a charge of −1. By these runs that charge is never stable, and in a larger cell the defect may not keep it.", "At a charge of +3, where it isn't stable, the last carriers may be the band's own, which only so small a cell holds near the defect. The size correction reaches 2.1 eV, so the energy at a charge of +3 is less sure. The level (+2/+1) lies inside r²SCAN's own valence band, and would leave the gap if it moved with that edge to HSE06's. Each charge's spin was chosen at a k-point that splits degenerate levels, and in PBEsol unless another came close there, so a higher one may be the true one. Only its likeliest places were calculated, so a lower one may have been missed. Only the nearest neighbours are listed, so longer bonds may be left out. HSE06 often makes so wide a gap too narrow, by a few tenths of an eV or, in the widest, by over 2 eV, so levels may lie further from one edge or both than is given, and one just inside the true gap may be missed. The edges' error also passes into the formation energies of charged states, and of those with a shallow or localised carrier."], "on_the_method": {"known_error": "This sort of defect wasn't checked systematically, but donors' levels deeper than 0.1 eV were 0.4 eV from measured ones on average, and anion vacancies' 0.6 eV; formation energies were 0.5 eV off for Schottky and Frenkel pairs, nearly all in halides, and a like calculation of neutral oxygen vacancies was 0.8 eV off."}}, "run_times": {"this_property": ["Our DFT code, r²SCAN single point (8 atoms, 75 k-points): 5 s on 4 vCPUs (AMD EPYC 9R45).", "Our DFT code, HSE06 single point with band energies (8 atoms, 75 k-points, bands at 2 k-points): 43 s on 16 vCPUs (Intel Xeon).", "Our DFT code, r²SCAN single point with band energies (8 atoms, 5×5×5 k-mesh, bands at 4 k-points): 8 s on 4 vCPUs (Intel Xeon Platinum 8175M).", "Our DFT code, r²SCAN DFPT Γ-point phonons, permittivity and Born charges with their ground state (8 atoms, 5×5×5 k-mesh, further k-points of its own for the field's response): 28 s on 16 vCPUs (AMD EPYC).", "pydefect, finite-size charge corrections, 36 runs: 2 to 4 s each on 4 vCPUs (AMD EPYC), summing to 96 s.", "Its runs, timed or not, include those on the perfect crystal, and any on an element, but not those behind its hull of competing phases."]}}